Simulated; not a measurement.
{"formula": "Sn5Se4", "space_group": "P2_1/c", "property": "phonon spectrum", "method": {"name": "harmonic phonons by finite displacements in r²SCAN+rVV10", "program": "The DFT code for the forces and phonopy 4.13 for the interpolation, with our own scripts for the force constants and sums", "known_error": "In our tests of r²SCAN on insulators without moments, the highest optical frequency at Γ, without any longitudinal shift, was typically 1.3% from the measured one (91 crystals) and the entropy at 298 K 1.2% (62), with nine in ten within about 6 and 4%, but one soft polar mode was 30% too low."}, "notes": ["The force constants are from frozen waves at 8 distinct wavevectors, on a superlattice that is at least 11 Å across.", "The LO–TO splitting is from Born charges and ε∞ found by perturbation theory with r²SCAN.", "The optical frequencies at Γ are without the shift of the longitudinal modes.", "The sums over the modes are given whether or not the crystal survives to each temperature, and leave out anharmonicity and thermal expansion.", "An instability between the calculated wavevectors could be missed, as could a weak one to a uniform strain.", "The Debye temperature is that of a Debye spectrum with the same mean frequency, and can lie far from the usual one, which rests on the sound waves.", "Wavevectors q are in the reciprocal axes of the conventional cell.", "The values leave out spin–orbit coupling."], "caution": "Some of these results are doubtful; see the notes after them.", "values": {"has_imaginary_modes": false, "highest_frequency_cm-1": 207, "optical_frequencies_at_gamma_cm-1": [18, 29, 30, 35, 36, 38, 40, 46, 46, 50, 55, 67, 72, 74, 76, 81, 82, 85, 88, 91, 93, 95, 97, 100, 101, 102, 107, 112, 118, 122, 122, 131, 134, 150, 153, 153, 153, 156, 158, 164, 166, 168, 176, 176, 176, 178, 180, 184, 191, 193, 202], "highest_longitudinal_frequency_at_gamma_cm-1": 207, "frequencies_at_zone_boundary_cm-1": {"q = (1/2, 0, 0)": [11, 25, 28, 28, 32, 36, 41, 42, 42, 42, 44, 52, 56, 59, 59, 69, 73, 74, 75, 78, 88, 89, 90, 92, 97, 99, 100, 106, 109, 109, 114, 118, 122, 123, 130, 132, 148, 154, 159, 159, 160, 162, 164, 165, 168, 173, 177, 178, 179, 184, 184, 191, 193, 198], "q = (0, 0, 1/2)": [15, 15, 23, 23, 35, 35, 39, 39, 43, 43, 47, 47, 50, 50, 58, 58, 73, 73, 84, 84, 90, 90, 94, 94, 97, 97, 102, 102, 109, 109, 113, 113, 121, 121, 134, 134, 151, 151, 153, 153, 156, 156, 165, 165, 174, 174, 176, 176, 180, 180, 188, 188, 204, 204], "q = (0, 1/2, 1/2)": [20, 20, 32, 32, 40, 40, 40, 40, 47, 47, 47, 47, 56, 56, 69, 69, 74, 74, 83, 83, 85, 85, 94, 94, 97, 97, 99, 99, 111, 111, 114, 114, 119, 119, 130, 130, 150, 150, 158, 158, 158, 158, 164, 164, 174, 174, 179, 179, 179, 179, 190, 190, 196, 196], "q = (1/2, 1/2, 1/2)": [23, 23, 28, 28, 35, 35, 45, 45, 45, 45, 50, 50, 50, 50, 59, 59, 75, 75, 79, 79, 86, 86, 91, 91, 98, 98, 103, 103, 104, 104, 119, 119, 122, 122, 130, 130, 151, 151, 157, 157, 157, 157, 162, 162, 171, 171, 180, 180, 180, 180, 190, 190, 196, 196], "q = (1/2, 0, 1/2)": [23, 23, 30, 30, 32, 32, 38, 38, 42, 42, 44, 44, 58, 58, 69, 69, 72, 72, 76, 76, 89, 89, 92, 92, 96, 96, 102, 102, 111, 111, 115, 115, 122, 122, 130, 130, 150, 150, 159, 159, 162, 162, 164, 164, 173, 173, 178, 178, 181, 181, 188, 188, 197, 197], "q = (1/2, 1/2, 0)": [27, 27, 27, 27, 31, 31, 38, 38, 46, 46, 48, 48, 57, 57, 63, 63, 74, 74, 77, 77, 83, 83, 96, 96, 98, 98, 100, 100, 111, 111, 118, 118, 120, 120, 130, 130, 151, 151, 155, 155, 159, 159, 161, 161, 173, 173, 178, 178, 181, 181, 193, 193, 194, 194], "q = (0, 1/2, 0)": [29, 29, 31, 31, 36, 36, 40, 40, 47, 47, 48, 48, 55, 55, 64, 64, 69, 69, 81, 81, 94, 94, 95, 95, 96, 96, 100, 100, 109, 109, 113, 113, 119, 119, 132, 132, 150, 150, 157, 157, 159, 159, 163, 163, 174, 174, 177, 177, 181, 181, 193, 193, 194, 194]}, "dispersion_cm-1": {"(ζ, 0, 0)": {"ζ = 0": [0, 0, 0, 18, 30, 30, 35, 36, 38, 40, 46, 46, 50, 55, 67, 72, 74, 76, 81, 85, 88, 88, 91, 93, 95, 97, 101, 101, 102, 107, 116, 118, 122, 122, 132, 134, 150, 153, 153, 155, 158, 162, 164, 167, 168, 176, 176, 177, 180, 181, 184, 191, 194, 202], "ζ = 1/4*": [10, 20, 21, 28, 30, 33, 36, 40, 41, 43, 44, 46, 48, 60, 62, 67, 74, 74, 80, 84, 87, 90, 91, 91, 94, 98, 101, 102, 107, 108, 118, 120, 121, 121, 132, 132, 148, 154, 156, 157, 160, 161, 165, 167, 168, 174, 177, 178, 179, 183, 184, 191, 193, 200], "ζ = 1/2": [11, 25, 28, 28, 32, 36, 41, 42, 42, 42, 44, 52, 56, 59, 59, 69, 73, 74, 75, 78, 88, 89, 90, 92, 97, 99, 100, 106, 109, 109, 114, 118, 122, 123, 130, 132, 148, 154, 159, 159, 160, 162, 164, 165, 168, 173, 177, 178, 179, 184, 184, 191, 193, 198]}, "(0, ζ, 0)": {"ζ = 0": [0, 0, 0, 18, 29, 31, 35, 36, 40, 41, 46, 46, 50, 55, 67, 72, 74, 76, 81, 82, 88, 91, 92, 93, 97, 98, 100, 101, 102, 112, 118, 118, 122, 122, 131, 135, 150, 153, 153, 153, 156, 158, 165, 166, 168, 176, 176, 178, 180, 184, 186, 193, 195, 202], "ζ = 1/4*": [11, 21, 23, 27, 29, 34, 35, 39, 40, 42, 46, 47, 52, 55, 65, 66, 73, 76, 82, 83, 87, 91, 94, 96, 97, 98, 102, 103, 106, 110, 113, 116, 121, 121, 129, 134, 150, 152, 155, 156, 158, 159, 164, 167, 169, 173, 177, 178, 179, 182, 190, 193, 195, 199], "ζ = 1/2": [29, 29, 31, 31, 36, 36, 40, 40, 47, 47, 48, 48, 55, 55, 64, 64, 69, 69, 81, 81, 94, 94, 95, 95, 96, 96, 100, 100, 109, 109, 113, 113, 119, 119, 132, 132, 150, 150, 157, 157, 159, 159, 163, 163, 174, 174, 177, 177, 181, 181, 193, 193, 194, 194]}, "(0, 0, ζ)": {"ζ = 0": [0, 0, 0, 26, 30, 31, 35, 36, 38, 40, 46, 46, 50, 55, 67, 72, 76, 77, 81, 85, 86, 88, 91, 93, 95, 97, 100, 101, 102, 107, 118, 119, 122, 122, 134, 135, 150, 153, 153, 153, 158, 158, 164, 168, 169, 176, 176, 177, 179, 180, 184, 191, 202, 205], "ζ = 1/4*": [8, 11, 20, 26, 27, 33, 36, 39, 41, 42, 44, 47, 50, 54, 63, 64, 73, 76, 84, 85, 86, 90, 93, 94, 96, 97, 100, 102, 106, 107, 116, 117, 121, 122, 134, 135, 150, 152, 153, 153, 157, 157, 164, 167, 171, 176, 176, 177, 178, 181, 185, 190, 203, 205], "ζ = 1/2": [15, 15, 23, 23, 35, 35, 39, 39, 43, 43, 47, 47, 50, 50, 58, 58, 73, 73, 84, 84, 90, 90, 94, 94, 97, 97, 102, 102, 109, 109, 113, 113, 121, 121, 134, 134, 151, 151, 153, 153, 156, 156, 165, 165, 174, 174, 176, 176, 180, 180, 188, 188, 204, 204]}}, "density_of_states": {"bin_width_cm-1": 20, "percent_of_modes": [2, 11, 13, 9, 13, 13, 6, 10, 13, 9, 0]}, "mean_frequency_cm-1": 107, "mean_frequency_by_element_cm-1": {"Sn": 94, "Se": 123}, "debye_temperature_of_the_mean_frequency_K": 205, "widest_gap_cm-1": 12, "branch_groups": [{"branches": 36, "range_cm-1": [0, 136], "kinetic_energy_percent": {"Sn": 61, "Se": 39}}, {"branches": 18, "range_cm-1": [148, 207], "kinetic_energy_percent": {"Se": 55, "Sn": 45}}], "zero_point_energy_meV_per_atom": 19.9, "vibrational_free_energy_meV_per_atom": {"50 K": 18, "100 K": 10, "200 K": -21, "298 K": -64, "600 K": -238, "1000 K": -529}, "vibrational_entropy_J_per_K_mol_atoms": {"50 K": 9.8, "100 K": 21.4, "200 K": 36.7, "298 K": 46.2, "600 K": 63.4, "1000 K": 76.1}, "isochoric_heat_capacity_J_per_K_mol_atoms": {"50 K": 12.8, "100 K": 20.0, "200 K": 23.5, "298 K": 24.3, "600 K": 24.8, "1000 K": 24.9}, "isochoric_specific_heat_at_298_K_J_per_g_K": 0.24, "mean_on_site_force_constant_N_per_m": {"Sn": 81, "Se": 83}, "rms_displacement_along_one_axis_at_298_K_Å": null, "rms_displacement_along_one_axis_at_0_K_Å": null, "rms_displacement_by_axis_at_298_K_Å": null}, "structure": {"cell": {"a": 7.654, "b": 5.778, "c": 12.435, "beta": 109.32}, "sites": [["Sn", "2a", 0, 0, 0], ["Sn", "4e", 0.1825, 0.173, 0.7028], ["Sn", "4e", 0.3553, 0.7354, 1.0292], ["Se", "4e", 0.0967, 0.1333, 0.372], ["Se", "4e", 0.4298, 0.6148, 0.343]], "relaxed_in": "r²SCAN+rVV10", "starting_structure": "a calculated one from the Open Quantum Materials Database"}, "ground_state": {"method": "r²SCAN+rVV10", "program": "dft", "energy_above_hull_meV_per_atom": 97, "magnetic_order": "none"}, "notes_on_the_results": {"notes": ["No mode is imaginary at the wavevectors that were calculated. Between them the interpolation dips to 5i cm⁻¹ in a few modes, which is probably its own error.", "The zone's boundary is listed only where a wave doubles the cell. The softest mode there has 69% of its kinetic energy on Sn and 31% on Se, and moves the atoms mostly along c.", "The displacements are unsettled and may be far off, and the sums at 50 to 200 K are less sure than the rest, since they rest on the longest waves, which the interpolation makes too soft.", "The dispersion's lines are in the reciprocal axes of the conventional cell, and run from Γ up to the wave that doubles the primitive cell. A point with * is interpolated, which is least sure for the lowest branches, and can make a real mode imaginary. At ζ = 0 the longitudinal modes have their shift for that direction. Here the interpolation may well make the lowest modes too soft.", "The remaining notes are on the crystal's structure and ground state.", "The crystal's relaxation moved far from the starting structure.", "In r²SCAN+rVV10, a gap as narrow as this crystal's is often half the real one, or less."]}, "run_times": {"this_property": ["r²SCAN+rVV10 single point, 132 runs: from 27 s (18 atoms, 128 k-points) to 7.2 min (36 atoms, 64 k-points) on 16 vCPUs, summing to 4.9 h.", "r²SCAN DFPT permittivity and Born charges with their ground state (18 atoms, 80 k-points, further k-points of its own for the field's response): 4.7 min on 16 vCPUs (AMD EPYC).", "phonopy, phonon spectrum and thermal properties from given force constants (18 atoms): 10 s on 4 vCPUs (Intel Xeon).", "phonopy, phonon density of states from given force constants (18 atoms): 4 s on 4 vCPUs (Intel Xeon).", "phonopy, phonon dispersion from given force constants (18 atoms): 3 s on 4 vCPUs (Intel Xeon).", "Together these used 80 vCPU-hours."]}}